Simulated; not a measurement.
{"title": "Ga(CH₃)₃(g) → Ga(CH₃)₂* + CH₃*, at whichever two nearby dimer atoms give the lowest path (bare Ge and bare Ge) on Ge(001)-2×1", "sort": "dissociative adsorption", "process": "epitaxy on Ge from the vapour, or its doping, pretreatment or contamination", "equation": "Ga(CH₃)₃(g) → Ga(CH₃)₂* + CH₃*", "surface": "Ge(001)-2×1: rows of dimers, eight to a cell. It is clean. The site is whichever two nearby dimer atoms give the lowest path (Ge and Ge), which are bare. In the equation, * marks a group on the surface.", "molecules": ["trimethylgallium"], "series": [{"series": "dissociative adsorption, as the reaction changes (crystal: Ge; face: (001)-2×1; cover of the other sites: none; at whichever two nearby dimer atoms give the lowest path (bare Ge and bare Ge))", "what_changes": "the reaction", "here": "Ga(CH₃)₃(g) → Ga(CH₃)₂* + CH₃*"}, {"series": "dissociative adsorption, as the crystal changes (reaction: Ga(CH₃)₃(g) → Ga(CH₃)₂* + CH₃*; face: (001)-2×1; cover of the other sites: none; site: whichever two nearby dimer atoms give the lowest path)", "what_changes": "the crystal", "here": "Ge, at whichever two nearby dimer atoms give the lowest path (bare Ge and bare Ge)"}], "method": {"slab": "The slab has 7 atomic layers, and was built at the bulk's r²SCAN+rVV10 lattice constants. Its lowest two layers are held, as is the underside's ending of H. The top's reconstruction and cover were chosen, and weren't tested against others. For this record DFT relaxed all but the 64 held atoms of the slab's 144 (Ge₁₁₂H₃₂), in a periodic cell of 16.00 by 16.00 Å at 90° (2.56 nm²) that is 27.5 Å high.", "dft": "Plane-wave PAW DFT in our DFT code, with a cutoff of 510 eV (around which the plane waves fade out), the single k-point (0.25, 0.25), Gaussian smearing of 0.02 eV and a dipole correction. Each gas is one molecule in a box, at the same cutoff. Structures were converged on r²SCAN+rVV10's own forces, to 0.03 eV/Å unless a doubt says otherwise, by our optimiser, in which a learned potential only chooses the next point. Each energy is then a single point with a search for lower electronic states, magnetic ones included. The values in HSE06-D3(BJ), rev-vdW-DF2 and RPBE are such single points on r²SCAN+rVV10's structures, and not those methods' own minima or saddles. RPBE has no dispersion term, so can put a state that dispersion binds, as it does a large adsorbed molecule, far too high.", "search": "Paths were searched with the potential PET-MAD (PET-MAD-S 1.6, learned from r²SCAN without spin), with D3(BJ) added. From 10 choices of reacting atoms it relaxed 112 poses with the bonds half made, tried to climb from 16 of them to saddles, and drove the bonds from 10 other starts, and found 11 paths, repeats included. The choices were of these sorts: the two halves go to the two atoms of one dimer; the two halves go to neighbouring atoms of two dimers in one row; the two halves go to facing atoms of two dimer rows; the two halves go to opposite ends of two neighbouring dimers. One of the lowest paths was then tried in DFT. A lower path, or another reaction altogether, may exist. Any barrier between the gas and the path's start wasn't searched for in DFT.", "zero_point_terms": "They are harmonic, from the vibrations of 19 atoms at and around the reacting bonds, with all the others held. Each is for r²SCAN+rVV10's own states, and needn't suit a method whose value is between others."}, "known_errors": ["This sort of step missed our check against measurements. Against 3 measured activation energies of hydrides' and HCl's sticking on Si(001) and Ge(001), with zero-point terms added and the lowest of our mechanisms for each, r²SCAN+rVV10 was off by 0.33 eV on average (98% of their mean size), and too low in each. On the same structures the error was 0.26 eV (77%) in HSE06-D3(BJ), 0.21 eV (62%) in rev-vdW-DF2, 0.19 eV (57%) in RPBE. An apparent activation energy of sticking is only a rough measure of the saddle's energy from the gas.", "In 94 random steps of this kind, a second search with two to four times the tries found a path more than 0.1 eV lower, or one with no barrier, in 6, where barriers averaged 1.0 eV. Six slower ones hadn't ended, and neither search can find a mechanism that wasn't among its routes.", "On our structures, mostly of non-metals, VASP's single points repeated 133 of r²SCAN+rVV10's barriers to 0.008 eV on average (1% of their mean size), and 159 reaction energies to 0.012 eV (1%). A finer k-mesh moved such values by under 0.01 eV on average (under 1%), and by 0.17 eV at most.", "Energies are electronic ones, extrapolated to no smearing, with no zero-point, thermal or entropy terms and no spin–orbit coupling. They hold for this slab and coverage, and the slab's size wasn't varied for this case."], "reacting_bonds": {"site_and_mechanism": "the two halves go to the two atoms of one dimer", "bonds_to_form": ["Ga145–Ge12", "C146–Ge11"], "bonds_to_break": ["Ga145–C146"]}, "outcome": "No barrier was found along this path. DFT followed it downhill to the reacted state. It starts 0.35 eV below the reactants apart, with the gas's nearest atom 3.3 Å from one of the surface's.", "values": [{"quantity": "barrier from the path's start to its end", "definition": "No saddle was found, in r²SCAN+rVV10. The other methods didn't test that.", "eV": {"r²SCAN+rVV10": 0.0}}, {"quantity": "reaction energy", "definition": "The energy of the path's end less that of the reactants apart. It's negative where the step releases energy. The product is the minimum in which this path ends, and may not be the lowest.", "eV": {"r²SCAN+rVV10": -2.11, "HSE06-D3(BJ)": -2.22, "rev-vdW-DF2": -1.71, "RPBE": -0.95}, "agreement": "The slab's 3 methods with dispersion agree on the sign, and span 0.51 eV, or 24% of r²SCAN+rVV10's value. RPBE, without dispersion, has the same sign as r²SCAN+rVV10.", "zero_point_term_to_add_eV": {"r²SCAN+rVV10": 0.07}}], "states": {"about": "All of these are r²SCAN+rVV10's, unless a key names another method. An atom's number is its place in the cell, and a bonded neighbour is any atom within about 1.3 times the sum of the covalent radii, which at a saddle can be a mere contact. Energies count from the surface before the step, with any arriving gas far away. Bader's charges are left out where their basins were doubtful, and on a slab with covalent bonds between like atoms, where their signs can mislead. Löwdin's are on another scale, and are too positive by the electrons that their orbitals miss, as their mean shows. A slab's gap and edges are those of the whole thin slab at its k-points, surface states and underside included, so they aren't the material's own. Those points omit Γ, so they can overstate even the slab's gap, and serve only to compare states. Where a molecule has no bound empty level, its LUMO is a state of its box. The dipole is the whole cell's, and is positive where its positive end is on top.", "in_order": [{"state": "the surface before the step", "is": "a minimum", "bonded_neighbours_Å": {"Ge11": "Ge27 2.44, Ge23 2.44, Ge12 2.53", "Ge12": "Ge24 2.53, Ge28 2.53, Ge11 2.53"}, "loewdin_charges_e": {"Ge11": 0.2, "Ge12": -0.09, "mean of all atoms": 0.03}, "gap_eV": {"r²SCAN+rVV10": 0.72, "HSE06-D3(BJ)": 1.07}, "band_edges_from_the_vacuum_eV": {"r²SCAN+rVV10": {"highest_filled": -5.14, "lowest_empty": -4.41}, "HSE06-D3(BJ)": {"highest_filled": -5.23, "lowest_empty": -4.15}}, "dipole_e_Å": -0.1}, {"state": "the arriving gas", "is": "a molecule of GaC₃H₉", "lengths_Å": {"Ga145–C146": 1.96}, "bonded_neighbours_Å": {"Ga145": "C150 1.96, C146 1.96, C154 1.96", "C146": "H148 1.09, H149 1.09, H147 1.09, Ga145 1.96"}, "loewdin_charges_e": {"Ga145": 0.96, "C146": -0.8, "mean of all atoms": 0.03}, "homo_lumo_gap_eV": {"r²SCAN+rVV10": 5.45, "HSE06-D3(BJ)": 6.18}}, {"state": "the path's start", "is": "no minimum, but the point from which DFT's free relaxation began, as the potential's search placed it", "energy_eV": -0.35, "lengths_Å": {"Ga145–Ge12": 4.06, "C146–Ge11": 3.68, "Ga145–C146": 1.97}}, {"state": "the path's end", "is": "a minimum", "energy_eV": -2.11, "lengths_Å": {"Ga145–Ge12": 2.41, "C146–Ge11": 1.97, "Ga145–C146": 4.63}, "bonded_neighbours_Å": {"Ge11": "C146 1.97, Ge27 2.46, Ge23 2.46, Ge12 2.51", "Ge12": "Ga145 2.41, Ge24 2.46, Ge28 2.50, Ge11 2.51", "Ga145": "C150 1.96, C154 1.96, Ge12 2.41", "C146": "H147 1.09, H148 1.09, H149 1.09, Ge11 1.97"}, "loewdin_charges_e": {"Ge11": 0.3, "Ge12": -0.07, "Ga145": 0.67, "C146": -0.67, "mean of all atoms": 0.03}, "gap_eV": {"r²SCAN+rVV10": 0.74, "HSE06-D3(BJ)": 1.1}, "dipole_e_Å": 0.23}]}, "structures": {"about": "Positions in Å of the reacting groups and the atoms that hold them, with the vacuum along +z. The slab is periodic in its plane, so two bonded atoms may be printed a cell apart. The minima and saddles are r²SCAN+rVV10's.", "the path's start": "Ge11 8.95 8.00 14.95; Ge12 11.35 8.00 15.77; Ge23 8.08 5.87 14.13; Ge24 11.90 6.13 14.15; Ge27 8.08 10.13 14.14; Ge28 11.90 9.87 14.15; Ga145 9.21 7.67 19.21; C146 7.47 7.85 18.31; H147 6.72 7.81 19.12; H148 7.33 8.80 17.80; H149 7.23 7.02 17.64; C150 10.05 9.25 20.01; H151 9.71 9.32 21.05; H152 11.13 9.18 20.02; H153 9.75 10.18 19.51; C154 9.94 5.88 19.53; H155 10.53 5.55 18.67; H156 10.60 5.86 20.40; H157 9.14 5.15 19.68", "the path's end": "Ge11 8.65 8.00 15.33; Ge12 11.16 7.96 15.43; Ge23 8.12 5.92 14.13; Ge24 11.90 6.04 14.07; Ge27 8.11 10.08 14.13; Ge28 11.89 9.92 14.05; Ga145 12.53 8.86 17.20; C146 7.98 8.00 17.18; H147 8.31 7.10 17.70; H148 8.34 8.88 17.71; H149 6.89 8.02 17.16; C150 11.76 10.27 18.33; H151 11.65 9.87 19.34; H152 12.44 11.12 18.38; H153 10.78 10.61 17.98; C154 14.40 8.30 17.34; H155 14.63 7.48 16.65; H156 15.05 9.16 17.13; H157 14.62 7.97 18.36"}, "run_times": ["relaxations with the learned potential PET-MAD and D3(BJ) (144 atoms): 27 s on 8 vCPUs (AMD EPYC).", "r²SCAN+rVV10 relaxation in our DFT code, with the learned potential PET-MAD choosing the steps, 8 runs (144 to 157 atoms): 70 to 2,198 s each on 16 vCPUs (AMD EPYC, Intel Xeon).", "r²SCAN+rVV10 single point in our DFT code, with a search for lower electronic states, 10 runs (144 to 157 atoms): 153 to 2,383 s each on 16 vCPUs (AMD EPYC, Intel Xeon).", "search for the step's paths with the learned potential PET-MAD and D3(BJ) (157 atoms): 1,202 s on 16 vCPUs (AMD EPYC).", "r²SCAN+rVV10 relaxation of a molecule in our DFT code, with the learned potential PET-MAD choosing the steps (13 atoms): 19 s on 8 vCPUs (AMD EPYC).", "r²SCAN+rVV10 single point of a molecule in our DFT code, with a search for lower electronic states (13 atoms): 30 s on 8 vCPUs (AMD EPYC).", "r²SCAN+rVV10 search for saddles and their ends in our DFT code, with the learned potential PET-MAD choosing the steps (157 atoms): 2,646 s on 16 vCPUs (Intel Xeon).", "rev-vdW-DF2 single point of a molecule in our DFT code, with a search for lower electronic states (13 atoms): 15 s on 8 vCPUs (AMD EPYC).", "RPBE single point of a molecule in our DFT code, with a search for lower electronic states (13 atoms): 14 s on 8 vCPUs (AMD EPYC).", "HSE06-D3(BJ) single point of a molecule in our DFT code, with a search for lower electronic states (13 atoms): 25 s on 8 vCPUs (AMD EPYC).", "rev-vdW-DF2 single point in our DFT code, with a search for lower electronic states, 2 runs (144 to 157 atoms): 159 to 499 s each on 16 vCPUs (AMD EPYC, AMD EPYC 9755).", "RPBE single point in our DFT code, with a search for lower electronic states, 2 runs (144 to 157 atoms): 130 to 182 s each on 16 vCPUs (AMD EPYC).", "HSE06-D3(BJ) single point in our DFT code, with a search for lower electronic states (144 atoms): 44 s on one H200.", "HSE06-D3(BJ) single point in our DFT code, with a search for lower electronic states (157 atoms): 44 s on one H100.", "r²SCAN+rVV10 force constants by finite differences in our DFT code, 2 runs (144 to 157 atoms): 1,263 to 4,079 s each on 16 vCPUs (AMD EPYC).", "r²SCAN+rVV10 force constants by finite differences in our DFT code (13 atoms): 217 s on 8 vCPUs (AMD EPYC).", "search for the lowest product with the learned potential PET-MAD and D3(BJ) (157 atoms): 482 s on 16 vCPUs (AMD EPYC)."]}